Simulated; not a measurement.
{"material": "A free film of polar orthorhombic (Pca2₁) HfO2 with (100) faces, 6 layers of cations thick, in a 1×2 cell, at its crystal's own lattice, bare, doped with 1 × (1 Mg for Hf and 1 O vacancy) in the cell", "series": ["A free film of polar orthorhombic (Pca2₁) HfO2 with (100) faces, 6 layers of cations thick, in a 1×2 cell, at its crystal's own lattice, bare, doped with 1 × (a dopant's neutral group) in the cell. What changes is the dopant.", "A free film of HfO2, 6 layers of cations thick, with 4 in each, at its crystal's own lattice, doped with 1 × (1 Mg for Hf and 1 O vacancy) in the cell. What changes is the phase and its face.", "A free film of a compound in the phase polar orthorhombic (Pca2₁) with (100) faces, 6 layers of cations thick, in a 1×2 cell, at its crystal's own lattice, bare, doped with 1 × (1 Mg for the host's cation and 1 O vacancy) in the cell. What changes is the compound."], "method": "Plane-wave PAW DFT in VASP 6.6.1, with static nuclei and a 600 eV cutoff, on a neutral periodic film of Hf23MgO47 with 14 Å of vacuum and a dipole correction. It was cut from the crystal's r²SCAN+rVV10 structure (indexed on a cell of 5.225, 5.015 and 5.038 Å at 90.0°, 90.0° and 90.0°), with a face of 5.015 × 10.076 Å at 90.0°. Energies are on a 2×1 k-mesh that is shifted off Γ. Levels are on a 2×1 one with Γ, which can miss a band's edge, and so are HSE06's energies, as differences from r²SCAN+rVV10's. One-shot HSE06 is HSE06's energy and levels on r²SCAN+rVV10's orbitals, without self-consistency. There is no vibrational energy, substrate or electrode. The cell has 24 cation sites, 4 in each layer, so the dopants aren't dilute. At each depth the learned potential PET-MAD, with an electrostatic term of ours, searched their sites and surroundings, from the undoped film's r²SCAN+rVV10 structure. The dopants stay in the named layers of cations, or for an anion beside them, and anything that only balances their charge may lie about a layer further. The middle is only 2 layers under a face's, so it isn't the bulk. It is both central layers, which dopants may share, so the sign of the vacuum's step there can depend on which the search took. r²SCAN+rVV10 relaxed the lowest few, with every atom free and steps from PET-MAD, and the other functionals' values are single points on the lowest that keeps the phase, or failing that the lowest. For the solution energy the undoped film takes up 1 cation of rock-salt MgO and gives off 1 cation of monoclinic HfO2. By our own mark, a doped film keeps its phase if the bonds of the half of its cations that lie furthest from the dopants are, as vectors, within 0.16 Å of the undoped film's on average.", "known_errors": ["r²SCAN+rVV10's segregation energies, against 4 estimated from annealed surfaces (Y in ZrO2 and Al2O3, Ca in MgO and Mg in Al2O3): 143% off on average (our mark is 50%), and 3 are too large in size; 4 of 4 have the right sign. This missed our marks. Their trends across dopants, and the solution energies, are unchecked.", "The crystals' ionisation energies in HSE06, one-shot or self-consistent, against 9 from photoemission on oxides and GaN: 7% off on average (our mark is 10%), and 3 are too large in size; the changes between them are 71% off (mark 50%), and 24 of 27 go the right way. This missed our marks.", "A search with twice the effort, from another seed, found a lower form, by over 0.05 eV a cell, in 3 of 35 of the dopants' depths that keep their phase. The largest gain was 1.05 eV a cell, or 70% of their mean solution energy.", "In PBEsol, Quantum ESPRESSO's energies for each area differ from VASP's by 1.1% on average, in 82 of our bare films.", "On average over the 348 of our bare HfO2 films that had both, one-shot HSE06 differs from self-consistent HSE06 by 0.3% in the energy for each area, +0.05 eV (+0.6%) in the ionisation energy and +0.13 eV (+2.5%) in the gap.", "Another code, our DFT code, with its own PAW files, puts the polar, antipolar and tetragonal crystals' r²SCAN+rVV10 energies over the monoclinic's within 2.1 meV per cation of VASP's, and within 3.5%.", "A dopant's own empty level may be further off. One-shot gaps are wider than self-consistent ones by 10% in TiO2, 32% in CeO2, and within 5% of them in our other compounds that had both.", "A doped film often has several nearly tied forms, and which is lowest can change the vacuum's step by 1 eV, or as much as its whole size."], "doubts": ["Some of these results are doubtful; see the notes after them."], "thickness_at_the_crystal's_density_nm": 1.57, "segregation_energy_eV_per_Mg": {"about": "The film's energy with the dopants there, over that with them in its middle.", "in the top layer": {"r²SCAN+rVV10": -1.421, "r²SCAN": -1.295, "PBEsol": -1.254, "LDA": -1.493, "one-shot HSE06": -1.303, "methods_agree_on_the_sign": "yes"}, "in the second layer": {"r²SCAN+rVV10": -0.629, "r²SCAN": -0.621, "PBEsol": -0.639, "LDA": -0.733, "one-shot HSE06": -0.761, "methods_agree_on_the_sign": "yes"}}, "about_the_edges": "Against the vacuum beside each face. The film's own edges are its last filled and first empty levels, wherever in the film they lie.", "the_undoped_film's_own_edges_eV": {"r²SCAN+rVV10": {"top": {"ionisation_energy": 7.66, "electron_affinity": 3.38}, "bottom": {"ionisation_energy": 7.66, "electron_affinity": 3.38}, "gap": 4.29}, "one-shot HSE06": {"top": {"ionisation_energy": 8.44, "electron_affinity": 2.91}, "bottom": {"ionisation_energy": 8.43, "electron_affinity": 2.9}, "gap": 5.53}}, "about_the_sites": "Coordinations are Hoppe's effective ones, with their weighted bond lengths, and charges are Bader's. A vacancy's place is the undoped film's O site that is left over when the others are paired with the doped film's anions. Those often move so that two or more sites share the vacancy, and another of them, a few Å away, could then as well have been given.", "with_the_dopants": {"in the top layer": {"search": "PET-MAD relaxed 579 starts, of which 37 left the phase, and r²SCAN+rVV10 relaxed 4. Of PET-MAD's starts, 7 came from the forms that like dopants or hosts take. The others ended -0.48 (out of the phase), +0.00 and +0.05 eV from this one.", "r²SCAN+rVV10_change_in_the_bonds_far_from_them_A": 0.01, "that_change_in_each_layer_from_the_top_A": [0.56, 0.13, 0.03, 0.01, 0.01, 0.0], "solution_energy_eV_per_Mg": {"r²SCAN+rVV10": 0.272, "r²SCAN": 0.272, "PBEsol": 0.16, "LDA": 0.04, "one-shot HSE06": 0.19, "methods_agree_on_the_sign": "yes"}, "change_from_the_undoped_film_in_the_top's_vacuum_over_the_bottom's_eV": {"r²SCAN+rVV10": -0.01, "r²SCAN": -0.01, "PBEsol": -0.04, "LDA": -0.03}, "the_film's_own_edges_eV": {"r²SCAN+rVV10": {"top": {"ionisation_energy": 7.57, "electron_affinity": 3.39}, "bottom": {"ionisation_energy": 7.57, "electron_affinity": 3.39}, "gap": 4.18}, "one-shot HSE06": {"top": {"ionisation_energy": 8.36, "electron_affinity": 3.04}, "bottom": {"ionisation_energy": 8.37, "electron_affinity": 3.05}, "gap": 5.32}}, "r²SCAN+rVV10_sites": [{"what": "Mg", "depth_under_the_top_layer_A": 0.03, "coordination": 3.7, "bond_A": 1.931, "bader_charge_e": 1.67}, {"what": "O vacancy", "depth_under_the_top_layer_A": -1.16, "distances_to_those_before_A": [2.9]}]}, "in the second layer": {"search": "PET-MAD relaxed 617 starts, of which 90 left the phase, and r²SCAN+rVV10 relaxed 5. Of PET-MAD's starts, 11 came from the forms that like dopants or hosts take. The others ended +0.21, +0.38, +0.40 and +0.40 eV from this one.", "r²SCAN+rVV10_change_in_the_bonds_far_from_them_A": 0.05, "that_change_in_each_layer_from_the_top_A": [0.61, 0.58, 0.17, 0.06, 0.04, 0.02], "solution_energy_eV_per_Mg": {"r²SCAN+rVV10": 1.063, "r²SCAN": 0.946, "PBEsol": 0.775, "LDA": 0.799, "one-shot HSE06": 0.731, "methods_agree_on_the_sign": "yes"}, "change_from_the_undoped_film_in_the_top's_vacuum_over_the_bottom's_eV": {"r²SCAN+rVV10": 0.21, "r²SCAN": 0.22, "PBEsol": 0.17, "LDA": 0.17}, "the_film's_own_edges_eV": {"r²SCAN+rVV10": {"top": {"ionisation_energy": 7.89, "electron_affinity": 3.58}, "bottom": {"ionisation_energy": 7.67, "electron_affinity": 3.36}, "gap": 4.31}, "one-shot HSE06": {"top": {"ionisation_energy": 8.67, "electron_affinity": 3.1}, "bottom": {"ionisation_energy": 8.45, "electron_affinity": 2.88}, "gap": 5.57}}, "r²SCAN+rVV10_sites": [{"what": "Mg", "depth_under_the_top_layer_A": 2.88, "coordination": 4.9, "bond_A": 2.002, "bader_charge_e": 1.68}, {"what": "O vacancy", "depth_under_the_top_layer_A": 1.45, "distances_to_those_before_A": [2.14]}]}, "in the middle": {"search": "PET-MAD relaxed 581 starts, of which 329 left the phase, and r²SCAN+rVV10 relaxed 6. Of PET-MAD's starts, 9 came from the forms that like dopants or hosts take. The others ended -0.37 (out of the phase), -0.01 (out of the phase), +0.00, +0.00 and +0.17 eV from this one.", "r²SCAN+rVV10_change_in_the_bonds_far_from_them_A": 0.09, "that_change_in_each_layer_from_the_top_A": [0.33, 0.4, 0.34, 0.07, 0.03, 0.01], "solution_energy_eV_per_Mg": {"r²SCAN+rVV10": 1.693, "r²SCAN": 1.567, "PBEsol": 1.414, "LDA": 1.533, "one-shot HSE06": 1.493, "methods_agree_on_the_sign": "yes"}, "change_from_the_undoped_film_in_the_top's_vacuum_over_the_bottom's_eV": {"r²SCAN+rVV10": -0.23, "r²SCAN": -0.23, "PBEsol": -0.21, "LDA": -0.2}, "the_film's_own_edges_eV": {"r²SCAN+rVV10": {"top": {"ionisation_energy": 7.44, "electron_affinity": 3.41}, "bottom": {"ionisation_energy": 7.67, "electron_affinity": 3.64}, "gap": 4.03}, "one-shot HSE06": {"top": {"ionisation_energy": 8.22, "electron_affinity": 2.94}, "bottom": {"ionisation_energy": 8.45, "electron_affinity": 3.17}, "gap": 5.27}}, "r²SCAN+rVV10_sites": [{"what": "Mg", "depth_under_the_top_layer_A": 5.19, "coordination": 4.9, "bond_A": 2.05, "bader_charge_e": 1.7}, {"what": "O vacancy", "depth_under_the_top_layer_A": 4.07, "distances_to_those_before_A": [2.36]}]}}, "r²SCAN+rVV10_structure_with_the_dopants_in_the_top_layer": {"cell_A": [[5.015, 0.0, 0.0], [0.0, 10.076, 0.0], [0.0, 0.0, 29.3]], "fractional_positions": {"O": "0.4452 0.5028 0.7605; 0.9231 0.2881 0.7591; 0.0349 0.7734 0.7542; 0.9671 0.0386 0.6992; 0.9162 0.5412 0.6989; 0.4982 0.7449 0.6888; 0.4605 0.2509 0.6854; 0.5073 0.9867 0.6731; 0.4406 0.5042 0.6698; 0.9490 0.2922 0.6634; 0.9807 0.7803 0.6600; 0.0668 0.0499 0.6100; 0.0526 0.5420 0.6079; 0.5413 0.7499 0.5952; 0.5401 0.2478 0.5940; 0.5371 0.9993 0.5838; 0.5309 0.4984 0.5838; 0.0685 0.8002 0.5695; 0.0629 0.2965 0.5691; 0.9359 0.0484 0.5197; 0.9339 0.5490 0.5195; 0.4648 0.7475 0.5046; 0.4629 0.2478 0.5041; 0.4634 0.4975 0.4947; 0.4660 0.9975 0.4947; 0.9360 0.7978 0.4797; 0.9341 0.2985 0.4797; 0.0628 0.0470 0.4300; 0.0614 0.5470 0.4298; 0.5342 0.7476 0.4154; 0.5341 0.2476 0.4153; 0.5315 0.9968 0.4035; 0.5305 0.4968 0.4034; 0.0607 0.7949 0.3905; 0.0599 0.2944 0.3905; 0.9487 0.0379 0.3388; 0.9486 0.5378 0.3388; 0.4745 0.7459 0.3278; 0.4740 0.2460 0.3277; 0.4787 0.9944 0.3093; 0.4788 0.4943 0.3092; 0.9551 0.7798 0.3013; 0.9546 0.2800 0.3012; 0.0048 0.0091 0.2460; 0.0049 0.5092 0.2460; 0.4935 0.7419 0.2395; 0.4931 0.2417 0.2395", "Hf": "0.2416 0.6259 0.7241; 0.6882 0.3883 0.7226; 0.7993 0.8687 0.7121; 0.7342 0.1263 0.6424; 0.7274 0.6164 0.6386; 0.2836 0.8824 0.6284; 0.2618 0.3684 0.6281; 0.2604 0.6235 0.5502; 0.2659 0.1224 0.5498; 0.7329 0.3726 0.5388; 0.7376 0.8725 0.5387; 0.7328 0.6225 0.4603; 0.7343 0.1230 0.4602; 0.2662 0.8720 0.4493; 0.2650 0.3720 0.4492; 0.2610 0.1233 0.3701; 0.2603 0.6236 0.3701; 0.7369 0.8715 0.3595; 0.7365 0.3715 0.3595; 0.7405 0.1257 0.2775; 0.7406 0.6257 0.2774; 0.2571 0.8689 0.2714; 0.2570 0.3689 0.2714", "Mg": "0.1447 0.1942 0.7184"}}, "notes_on_the_results": {"doubts": ["The film with the dopants in the top layer is only metastable. Another, in which the bonds far from them change by 0.38 Å, lies 0.48 eV a cell lower in r²SCAN+rVV10. No barrier towards the lower film was calculated, so this one may only rest on a shoulder on the way there.", "PET-MAD hasn't shown that the film with the dopants in the second layer returns to its phase with the host's own atoms put back, so its values may include a lasting rearrangement of the host.", "The film with the dopants in the middle is only metastable. Another, in which the bonds far from them change by 0.43 Å, lies 0.37 eV a cell lower in r²SCAN+rVV10. No barrier towards the lower film was calculated, so this one may only rest on a shoulder on the way there.", "With the dopants in the middle, the bonds of a face's layer change by 0.33 Å, though the film passes our mark, so the values that count from it include that rearrangement.", "The undoped film may have such a lower form too, whether or not its own record has found one, so this doesn't show that the dopants cause it."]}, "run_times": ["a crystal's r²SCAN+rVV10 relaxation in VASP, with steps from PET-MAD, 2 runs (2 to 12 atoms): 70 to 430 s each on 8 vCPUs (AMD EPYC).", "a search of the faces with the learned potential PET-MAD, 4 runs (36 to 72 atoms): 100 to 260 s each on 16 vCPUs (AMD EPYC, Intel Xeon).", "a film's r²SCAN+rVV10 relaxation in VASP, with steps from PET-MAD, 21 runs (36 to 72 atoms): 625 to 2,286 s each on 16 vCPUs (AMD EPYC, Intel Xeon).", "a search of the dopants' sites with the learned potential PET-MAD, 12 runs (71 atoms): 171 to 517 s each on 32 vCPUs (AMD EPYC, Intel Xeon).", "a search of the dopants' sites with the learned potential PET-MAD, 5 runs (71 atoms): 26 to 213 s each on 8 vCPUs (AMD EPYC, Intel Xeon).", "a film's single points in VASP, in r²SCAN+rVV10, r²SCAN, PBEsol and the LDA, with Bader's charges by critic2, 4 runs (71 to 72 atoms): 1,347 to 1,586 s each on 16 vCPUs (AMD EPYC).", "a film's one-shot HSE06 single point in VASP, after one in r²SCAN+rVV10, 4 runs (71 to 72 atoms): 667 to 1,005 s each on 16 vCPUs (AMD EPYC).", "a crystal's single points in VASP, in r²SCAN+rVV10, r²SCAN, PBEsol and the LDA, with Bader's charges by critic2, 2 runs (2 to 24 atoms): 78 to 468 s each on 8 vCPUs (AMD EPYC).", "a crystal's one-shot HSE06 single point in VASP, after one in r²SCAN+rVV10, 3 runs (2 to 24 atoms): 25 to 284 s each on 8 vCPUs (AMD EPYC).", "a crystal's r²SCAN+rVV10 relaxation in VASP, with steps from PET-MAD (12 atoms): 473 s on 16 vCPUs (AMD EPYC).", "a crystal's single points in VASP, in r²SCAN+rVV10, r²SCAN, PBEsol and the LDA, with Bader's charges by critic2 (12 atoms): 176 s on 16 vCPUs (AMD EPYC)."]}